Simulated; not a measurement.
{"formula": "Li2CaNiF6", "space_group": "R3", "property": "band gap", "method": {"name": "HSE06, without phonons or spin–orbit coupling", "program": "dft", "known_error": "In our tests on 44 magnetic insulators of 3d metals, HSE06 missed the measured gap, mostly an edge of absorption, by 0.7 eV on average, and was usually too wide."}, "notes": ["Excitations within a partly filled d shell can absorb light far below this gap.", "Coordinates of k are in the reciprocal axes of the conventional cell.", "The remaining notes are on the crystal's structure and ground state.", "r²SCAN+U can choose the wrong magnetic order, or give one to a crystal that really has none."], "caution": "The crystal's structure or ground state is in some doubt; see the notes after the results.", "values": {"band_gap_eV": 6.6, "gap_type": "direct", "valence_top_at": "zone-boundary point k = (0, 0.5, 1)", "conduction_bottom_at": "zone-boundary point k = (0, 0.5, 1)", "least_direct_gap_eV": 6.6, "sizes_of_the_largest_moments_within_atomic_spheres_μB": {"Ni": 1.76}}, "structure": {"cell": {"a": 5.212, "c": 14.189}, "sites": [["Li", "3a", 0, 0, 0], ["Li", "3a", 0, 0, 0.4896], ["Ca", "3a", 0, 0, 0.2106], ["Ni", "3a", 0, 0, 0.6987], ["F", "9b", 0.0088, 0.3446, 0.7675], ["F", "9b", 0.0194, 0.6235, 0.2738]], "relaxed_in": "r²SCAN+U (U = 2.4 eV on Ni)", "starting_structure": "a calculated one from the Alexandria database"}, "ground_state": {"method": "r²SCAN+U", "program": "dft", "energy_above_hull_meV_per_atom": 56, "band_gap_eV": 5.51, "magnetic_order": "ferromagnetic", "kind_of_order_is_decided_in_this_method": false}, "notes_on_the_results": {"notes": ["Both edges belong to the minority spin.", "The remaining notes are on the crystal's structure and ground state.", "The magnetic order is undecided, since the lowest states are too close to rank with confidence."]}, "run_times": {"this_property": ["HSE06 single point with band energies (10 atoms, 4×4×4 k-mesh, bands at 1 k-point, spin-polarised): 13 s on 16 vCPUs (AMD EPYC)."]}}